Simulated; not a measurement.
{"formula": "Sr3CaNb2O9", "space_group": "P2_1/c", "property": "refractive index and optical absorption", "method": {"name": "r²SCAN by independent particles, moved to HSE06's gap, without excitons, local fields, phonons or spin–orbit coupling", "program": "dft", "known_error": "In our tests on 54 crystals with direct gaps over 1.2 eV, it missed the refractive index measured below the gap by 3% on average, while Abbe numbers were about a quarter too high, and absorption near the edge was often only half the measured."}, "notes": ["The onsets share the error of HSE06's gap. In our tests on 35 oxides of early transition metals to which it gave over 4 eV, HSE06's gap was always wider than the measured one, mostly an edge of absorption, by 1.0 eV on average.", "The remaining notes are on the crystal's structure and ground state.", "In a wide-gap oxide of Ti, V, Nb, Ta, Mo or W, the gap in r²SCAN is typically 0 to 15% below the measured edge of absorption, by our tests."], "values": {"refractive_index_at_long_wavelengths": 2.02, "electronic_permittivity": 4.08, "refractive_index_at_589_nm": 2.07, "refractive_index_at_589_nm_by_polarisation": {"at 9° from a": 2.04, "along b": 2.08, "nearly perpendicular to the ab plane": 2.08}, "birefringence_at_long_wavelengths": 0.034, "birefringence_at_589_nm": 0.038, "abbe_number": 30, "onset_of_direct_absorption_at_1_per_μm_eV": 4.88, "onset_above_band_gap_eV": 0.15, "onset_of_direct_absorption_at_10_per_μm_eV": 5.12, "direct_absorption_at_589_nm_per_μm": 0, "efficiency_of_an_ideal_solar_cell_0.5_μm_thick_by_direct_absorption_percent": 0.0}, "structure": {"cell": {"a": 14.235, "b": 5.816, "c": 9.972, "beta": 90.26}, "sites": [["Sr", "4e", 0.0863, 0.0376, 0.3362], ["Sr", "4e", 0.2523, 0.5334, 0.5088], ["Sr", "4e", 0.4077, 0.034, 0.667], ["Ca", "2a", 0, 0, 0], ["Ca", "2b", 0.5, 0, 0], ["Nb", "4e", 0.1627, 0.5057, 0.172], ["Nb", "4e", 0.3366, 0.0031, 0.3388], ["O", "4e", 0.0648, 0.1875, 0.6042], ["O", "4e", 0.0927, 0.7212, 0.6353], ["O", "4e", 0.1197, 0.0245, 0.8529], ["O", "4e", 0.2268, 0.5152, 0.9878], ["O", "4e", 0.2507, 0.2156, 0.2202], ["O", "4e", 0.2728, 0.7244, 0.2435], ["O", "4e", 0.3794, 0.2287, 0.9325], ["O", "4e", 0.4037, 0.6998, 0.9557], ["O", "4e", 0.435, 0.0211, 0.21]], "relaxed_in": "r²SCAN", "starting_structure": "a guess, made by putting other elements into another crystal's structure, and relaxing or resizing it with learned potentials"}, "ground_state": {"method": "r²SCAN", "program": "dft", "energy_above_hull_meV_per_atom": 0, "magnetic_order": "none"}, "notes_on_the_results": {"notes": ["Every transition is moved up by 1.05 eV, which makes the least direct gap 4.75 eV, as in HSE06. The band gap in HSE06 is 4.73 eV, and without phonons nothing is absorbed between the two.", "The transition across r²SCAN's least direct gap, at Γ, is weak: its Kane energy 2|p|²/m is 0.02 eV, as a mean over polarisations. That is summed over the 2 transitions within about 0.03 eV of the lowest. The first transition at that point whose mean Kane energy is 1 eV or more lies 0.35 eV higher.", "Some polarisation reaches 1 per μm at 4.86 eV, and at 4.96 eV all of them do, a spread of 0.10 eV. The first polarisation lies along b and the last at 3° from a, 90° apart.", "Up to 12 eV, the mean ε₂, smoothed by 0.1 eV, has peaks of 6.1 at 6.6 eV and 5.8 at 9.9 eV."]}, "run_times": {"this_property": ["HSE06 single point with band energies (60 atoms, 8 k-points, bands at 6 k-points): 50 s on 32 vCPUs (AMD EPYC).", "r²SCAN single point with independent-particle optics (60 atoms, 24 k-points, 12-point k-mesh for the optics, 537 bands, k·p interpolation between the k-points): 2.0 min on 16 vCPUs (AMD EPYC).", "r²SCAN single point with independent-particle optics (60 atoms, 24 k-points, 1 k-point for the optics, 222 empty bands): 41 s on 16 vCPUs (AMD EPYC).", "Together these used 69 vCPU-minutes."]}}